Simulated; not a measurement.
{"step": "Rh(cyclo[CH2CH2CHCHCH2CHCHCH])(Cp)* → Rh(Cp)* + cyclo[CH2CH2CHCHCH2CHCHCH]*", "abbreviations": {"Cp": "cyclopentadienyl, C5H5"}, "face": "Rh(211)", "about": "Part of a network of reactions for the thermal atomic layer deposition of Rh on itself. The slab was cut from the crystal at rev-vdW-DF2's lattice (a = 3.811 Å), and is 8.4 Å thick, with its lowest 50% of atoms held. It has (111) terraces three atoms wide, between (100) steps. In rev-vdW-DF2's tests of this slab with Cl, CO and an adatom, a finer k-mesh than the energies' moved an energy of adsorption by up to 0.02 eV (1.3%), a wider cell (where the site was the same) by 0.006 eV (0.4%), and more held layers by 0.03 eV (1.7%), where the percentages are of those energies' mean size. The clean slab has no moment in rev-vdW-DF2, but r²SCAN+rVV10 has a magnetic state that is 2 meV an atom lower, which isn't used.", "method": "Plane-wave PAW DFT in our DFT code. rev-vdW-DF2 made the structures and vibrations, from starts that learned potentials proposed, and r²SCAN+rVV10, optB88-vdW and RPBE are single points on those structures. optB88-vdW is close kin to rev-vdW-DF2, so their agreement shows little, and RPBE has no dispersion, so it binds large fragments too weakly. A star marks what is adsorbed. Each fragment is alone in its cell on a clean face, where a film that grows is crowded and rough. Energies are electronic, with no zero-point energy unless they say so. The slab is Rh120, with its lowest 60 atoms held, in a cell of 1.78 nm² by 27.5 Å, with a dipole correction. Its k-mesh is 2×2 shifted for structures and 2×2 shifted for energies, which are extrapolated from a Gaussian smearing of 0.2 eV. Each energy had a search for lower electronic states. rev-vdW-DF2's also tested for a magnet, and the other methods have spin only where it found one. Wavenumbers are with the slab held still, so by the reduced mass the stretch of a bond to one of its atoms is too low, by up to about half where that atom is much the lighter. Reactants and products are each at their lowest found, and apart, from runs that aren't among those timed here. Atoms count as bonded within 1.22 times the sum of their covalent radii plus 0.1 Å, and hollows of different stacking aren't told apart.", "search": "The learned potential PET-MAD began 32 scans, and refined the lowest, which it also tried at 24 other places. Another learned potential climbed from 32 copies of the lowest tops. A second search began from a low pose of Rh(cyclo[CH2CH2CHCHCH2CHCHCH])(Cp)* that DFT had relaxed. DFT tried 4 of the lowest paths, and a lower one may exist. Moves between sites and conformers are taken to be faster than the step. One calculator jumped between all these structures, which is the likely cause of any warning on its trajectory's energy.", "known_errors": ["Against 15 barriers of small molecules on Ru, Rh, Ir and NiAl, derived from measurements (three are those of functionals that match molecular beams, one of them RPBE), the mean absolute error was 0.41 eV (46% of the mean size) in rev-vdW-DF2, 0.50 (55%) in r²SCAN+rVV10, 0.35 (39%) in optB88-vdW and 0.16 (18%) in RPBE. On average rev-vdW-DF2 put the 7 from the gas 0.56 eV (77%) too low, the 5 splittings on the surface 0.29 eV (31%) too low and the 3 recombinations 0.28 eV (22%) too high. In rev-vdW-DF2, 29 differences between them of over 0.2 eV (0.87 on average) were 58% off, and 86% had the right sign. So rev-vdW-DF2 missed our pass mark (0.2 eV and 25%, with differences under 50% off and 85% right in sign). RPBE met it. Trends between faces are barely tested. No measured case had a halogen, a precursor or a large ligand, or was on Mo or a silicide.", "In all 26 whole reactions that were checked against tabulated enthalpies (of metal halides, carbonyls and RuO₄), all four methods put the way from the gaseous precursor to the film too far uphill, by a mean 1.6 to 1.9 eV a molecule (47% to 57% of the mean size). Their spread doesn't show this error, and how it's shared among the steps is unknown.", "A random 162 steps were searched again on PET-MAD alone, about three times as hard and from another seed. In rev-vdW-DF2 its top was over 0.1 eV lower (about 14% of a typical barrier) in 24, and that much higher in 11. Only 10 of the lower ones were converged saddles that lead to the products, and those were at most 0.5 eV lower.", "As a test of the program alone, VASP made r²SCAN+rVV10 single points on the same structures for 1099 steps of smaller fragments without spin. Its barriers differed from our DFT code's by a mean 0.004 eV (0.6% of their mean size), and by at most 0.03."], "outcome": "The top is a saddle that was converged on DFT's forces, with a negative curvature along its mode. DFT relaxations from its two sides gave the structures before and after it. Those could stop at 0.05 eV/Å, so either may be a shelf and no true minimum.", "top_above_the_reactants_eV": {"rev-vdW-DF2": 0.19, "r²SCAN+rVV10": 0.21, "optB88-vdW": 0.2, "RPBE": 0.16, "range": "0.05 eV, 26% of their mean size (0.02 eV without RPBE)"}, "reaction_energy_eV": {"rev-vdW-DF2": -0.74, "r²SCAN+rVV10": -0.78, "optB88-vdW": -0.75, "RPBE": -0.96, "range": "0.22 eV, 27% of their mean size (0.04 eV without RPBE)", "signs": "agree"}, "rates": {"about": "By transition-state theory, at kT/h over the highest in free energy of the top and the two sides, with no tunnelling, diffusion or count of equivalent paths. Where two fragments meet, a constant is per site, and is to be multiplied by both coverages. The adsorbate's atoms vibrate harmonically on a rigid slab, with imaginary modes and those under 50 cm⁻¹ raised to that, which understates the entropy of what is loosely bound.", "°C": [200, 300, 400], "forward": {"rev-vdW-DF2_zero_point_change_to_the_top_eV": -0.03, "rev-vdW-DF2_prefactor_over_the_top_at_300_°C_per_s": "1.3e+13", "log10_rate_constant_per_s": {"rev-vdW-DF2": [11.4, 11.7, 12.0], "r²SCAN+rVV10": [11.2, 11.6, 11.9], "optB88-vdW": [11.3, 11.7, 11.9], "RPBE": [11.8, 12.1, 12.3], "range": [0.6, 0.5, 0.4], "range_without_RPBE": [0.2, 0.1, 0.1]}}, "backward": {"rev-vdW-DF2_zero_point_change_to_the_top_eV": -0.06, "rev-vdW-DF2_prefactor_over_the_top_at_300_°C_per_s": "5.1e+12", "log10_rate_constant_per_s": {"rev-vdW-DF2": [3.4, 5.0, 6.2], "r²SCAN+rVV10": [2.8, 4.5, 5.8], "optB88-vdW": [3.2, 4.9, 6.1], "RPBE": [1.4, 3.4, 4.9], "range": [2.0, 1.6, 1.3], "range_without_RPBE": [0.6, 0.5, 0.4]}}}, "in_rev-vdW-DF2": {"apart": {"Rh(cyclo[CH2CH2CHCHCH2CHCHCH])(Cp)*": "Rh to 5 Rh; C to 2 Rh; C to 1 Rh (×7)", "Rh(Cp)*": "Rh to 5 Rh; C to 1 Rh (×4)", "cyclo[CH2CH2CHCHCH2CHCHCH]*": "C to 2 Rh; C to 1 Rh (×4)"}, "along_the_path": {"before": {"eV_against_the_top_on_the_structures_mesh": -0.19, "parting_Rh1–C11_Å": 2.14, "bonded": "Rh to 5 Rh; C to 2 Rh; C to 1 Rh (×7)"}, "top": {"eV_against_the_top_on_the_structures_mesh": 0.0, "parting_Rh1–C11_Å": 2.26, "bonded": "Rh to 5 Rh; C to 2 Rh; C to 1 Rh (×7)"}, "after": {"eV_against_the_top_on_the_structures_mesh": -0.5, "parting_Rh1–C11_Å": 3.1, "bonded": "Rh to 5 Rh; C to 1 Rh (×9)"}}, "at_the_top": {"bonds_to_the_slab_Å": {"Rh1–Rh(s)": [2.57, 2.61, 2.65, 2.7, 2.81], "C2–Rh(s)": [2.35, 2.48], "C4–Rh(s)": [2.11], "C9–Rh(s)": [2.16], "C19–Rh(s)": [2.09], "C21–Rh(s)": [2.23], "C25–Rh(s)": [2.17], "C27–Rh(s)": [2.19], "C29–Rh(s)": [2.21]}, "own_bonds_Å": {"C2–C4": 1.43, "C4–C6": 1.51, "C6–C9": 1.54, "Rh1–C11": 2.26, "C9–C11": 1.45, "C11–C13": 1.52, "C13–C16": 1.54, "C2–C19": 1.45, "C16–C19": 1.53, "Rh1–C23": 2.17, "C21–C23": 1.47, "C23–C25": 1.46, "C25–C27": 1.44, "C21–C29": 1.43, "C27–C29": 1.48}, "bader_charge_e": -0.26, "bader_charges_e": {"Rh1": 0.17, "C2": -0.11, "C4": -0.09, "C6": 0.05, "C9": -0.08, "C11": -0.13, "C13": 0.03, "C16": 0.05, "C19": -0.09, "C21": -0.1, "C23": -0.11, "C25": -0.08, "C27": -0.1, "C29": -0.09}, "work_function_eV": {"clean": 5.14, "with_it": 4.21}, "d_band_centre_of_the_bonded_atoms_when_clean_eV": -1.74, "largest_move_of_a_slab_atom_Å": 0.17, "wavenumbers_cm-1": "275i 66 81 90 112 128 129 153 164 177 187 200 245 260 299 303 332 343 353 373 420 516 545 567 569 585 640 689 721 745 758 760 766 771 779 788 812 833 866 868 871 909 920 934 957 969 982 986 1007 1024 1030 1037 1114 1162 1181 1192 1199 1227 1230 1269 1271 1287 1292 1295 1326 1329 1341 1349 1362 1363 1390 1392 1418 1434 2815 2830 2848 2898 2902 2930 2934 2957 2974 2987 3019 3025 3078 3085 3095 3100", "structure_Å": "Rh1 0.00 0.00 0.81; C2 5.43 -1.68 1.93; H3 6.52 -1.76 1.88; C4 4.73 -2.93 2.10; H5 5.34 -3.74 2.52; C6 3.26 -3.07 2.40; H7 3.06 -2.85 3.47; H8 3.04 -4.15 2.29; C9 2.20 -2.35 1.55; H10 1.36 -3.05 1.36; C11 1.65 -1.06 1.92; H12 0.61 -1.25 2.28; C13 2.35 0.05 2.69; H14 1.74 0.25 3.60; H15 2.28 0.99 2.10; C16 3.81 -0.10 3.14; H17 4.05 0.84 3.66; H18 3.87 -0.89 3.91; C19 4.91 -0.34 2.12; H20 5.72 0.40 2.20; C21 -1.86 -1.36 2.36; H22 -1.44 -2.26 2.81; C23 -1.29 -0.01 2.55; H24 -0.57 0.20 3.35; C25 -2.36 0.95 2.28; H26 -2.36 1.96 2.67; C27 -3.54 0.22 1.89; H28 -4.56 0.60 1.98; C29 -3.22 -1.22 1.94; H30 -3.99 -1.99 2.08; Rh(s) -0.29 1.42 -1.37; Rh(s) 0.26 -1.27 -1.41; Rh(s) 2.11 0.53 -0.70; Rh(s) -2.53 1.00 0.12; Rh(s) -1.99 -1.70 0.17; Rh(s) 4.53 -0.32 0.06; Rh(s) 5.09 -3.02 0.03; Rh(s) 2.65 -2.12 -0.56"}}, "notes": ["Whatever has over nine atoms other than H is in a wider cell than the rest. Each energy is taken against its own cell's clean slab."], "doubts": ["Some of these results are doubtful; see the notes after them."], "notes_on_the_results": {"doubts": ["Rh(cyclo[CH2CH2CHCHCH2CHCHCH])(Cp)* has a ring that lies on the slab, and holds its Rh by only one carbon, so it's well on the way to splitting.", "Rh(Cp)* has a ring that lies on the slab, and holds its Rh by only one carbon, so it's well on the way to splitting."]}, "run_times": ["a search for a fragment's poses with the learned potential PET-MAD (150 atoms): 1,489 s on 16 vCPUs (AMD EPYC).", "a search for a step's saddles with the learned potential PET-MAD, 2 runs (150 atoms): 2,002 to 6,918 s each on 16 vCPUs (AMD EPYC, Intel Xeon).", "rev-vdW-DF2 search for a saddle and its ends in our DFT code, with the learned potential PET-MAD choosing the steps, 3 runs (150 atoms): 1,431 to 5,136 s each on 16 vCPUs (AMD EPYC, Intel Xeon).", "rev-vdW-DF2 relaxation of a slab in our DFT code (120 atoms): 124 s on 16 vCPUs (AMD EPYC).", "rev-vdW-DF2 single point on a slab in our DFT code, with a search for lower electronic states, 3 runs (120 to 150 atoms): 92 to 1,993 s each on 16 vCPUs (AMD EPYC, Intel Xeon).", "r²SCAN+rVV10 single point on a slab in our DFT code, with a search for lower electronic states, 2 runs (120 to 150 atoms): 231 to 368 s each on 16 vCPUs (AMD EPYC).", "optB88-vdW single point on a slab in our DFT code, with a search for lower electronic states, 2 runs (120 to 150 atoms): 150 to 208 s each on 16 vCPUs (AMD EPYC, Intel Xeon).", "RPBE single point on a slab in our DFT code, with a search for lower electronic states, 2 runs (120 to 150 atoms): 76 to 164 s each on 16 vCPUs (AMD EPYC, Intel Xeon).", "searches for saddles and their ends with a learned potential, and not DFT (150 atoms): 50 s on one shared H100.", "rev-vdW-DF2 force constants of an adsorbate by finite differences in our DFT code, 5 runs (150 atoms): 2,094 to 7,916 s each on 16 vCPUs (AMD EPYC, Intel Xeon)."]}